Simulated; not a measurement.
{"formula": "Sr5Nb4O15", "space_group": "P-3c1", "property": "formation and cohesive energy", "units": {"formation energy": "eV per atom", "cohesive energy": "eV per atom"}, "notes": ["The measured volume is a single paper's, mostly at room temperature, and other papers' can differ from it by 1 or 2%.", "These energies are for 0 K, without zero-point motion, and without spin–orbit coupling unless their method names it.", "The starting structure is a measured one from the Crystallography Open Database, with 48 atoms in the primitive cell.", "A method without structure_from relaxed the crystal itself. Its time sums all of its runs on this crystal, with any search of magnetic orders. A method with structure_from starts from that ground state, whose runs its time leaves out, and so does one with relaxed_again_from, which then relaxes the crystal by its own method. Runs on elements and free atoms, which many crystals share, are mostly left out too. Machines differ, so like runs' times can differ severalfold. K-points are counted before symmetry."], "calculated": {"the local density approximation": [{"method": "LDA", "program": "dft", "notes": ["Its PAW files were made for PBE, and in tests two programs' LDA formation energies typically differed by 0.01 eV per atom, and by 0.02 in oxides."], "values": {"formation energy": -3.304}, "volume_above_measured_percent": -4.4, "vCPU_hours": 0.25, "longest_run": "LDA single point (48 atoms, 16 k-points, spin-polarised): 17 s on 4 vCPUs (AMD EPYC)"}], "GGAs": [{"method": "BLYP", "program": "dft", "values": {"formation energy": -3.087}, "volume_above_measured_percent": 6.0, "vCPU_hours": 0.26, "longest_run": "BLYP single point (48 atoms, 16 k-points, spin-polarised): 22 s on 4 vCPUs (AMD EPYC)"}, {"method": "PBE", "program": "dft", "values": {"formation energy": -2.936}, "volume_above_measured_percent": 2.5, "vCPU_hours": 0.32, "longest_run": "PBE single point (48 atoms, 16 k-points, spin-polarised): 21 s on 4 vCPUs (AMD EPYC)"}, {"method": "PBEsol", "program": "dft", "values": {"formation energy": -3.022}, "volume_above_measured_percent": -1.5, "vCPU_hours": 0.27, "longest_run": "PBEsol single point (48 atoms, 16 k-points, spin-polarised): 20 s on 4 vCPUs (AMD EPYC)"}, {"method": "revPBE", "program": "dft", "values": {"formation energy": -2.775}, "volume_above_measured_percent": 5.0, "vCPU_hours": 0.3, "longest_run": "revPBE single point (48 atoms, 16 k-points, spin-polarised): 22 s on 4 vCPUs (AMD EPYC)", "notes_on_the_results": {"notes": ["Its formation energy is from fcc Sr (space group Fm-3m, ferromagnetic in revPBE, unlike the real metal), bcc Nb (space group Im-3m) and O₂ molecules."]}}, {"method": "RPBE", "program": "dft", "values": {"formation energy": -2.761}, "volume_above_measured_percent": 5.9, "vCPU_hours": 0.31, "longest_run": "RPBE single point with band energies (48 atoms, 16 k-points, bands at 26 k-points): 22 s on 16 vCPUs (AMD EPYC)", "notes_on_the_results": {"notes": ["Its formation energy is from fcc Sr (space group Fm-3m, ferromagnetic in RPBE, unlike the real metal), bcc Nb (space group Im-3m) and O₂ molecules."]}}], "GGAs with dispersion forces": [{"method": "PBE+D3", "program": "dft", "values": {"formation energy": -3.006}, "volume_above_measured_percent": 0.1, "vCPU_hours": 0.28, "longest_run": "PBE+D3 single point (48 atoms, 16 k-points, spin-polarised): 20 s on 4 vCPUs (AMD EPYC)"}, {"method": "revPBE+D3", "program": "dft", "values": {"formation energy": -2.909}, "volume_above_measured_percent": 0.3, "vCPU_hours": 0.27, "longest_run": "revPBE+D3 single point (48 atoms, 16 k-points, spin-polarised): 20 s on 4 vCPUs (AMD EPYC)"}], "meta-GGAs": [{"method": "r²SCAN", "program": "dft", "values": {"formation energy": -3.215, "cohesive energy": 6.44}, "volume_above_measured_percent": 0.1, "vCPU_hours": 0.44, "longest_run": "r²SCAN single point (48 atoms, 98 k-points): 2.7 min on 4 vCPUs (AMD EPYC 7R43)", "notes_on_the_results": {"notes": ["Its formation energy is from fcc Sr (space group Fm-3m, ferromagnetic in r²SCAN, unlike the real metal; the moments lower it by about 8 meV per atom), bcc Nb (space group Im-3m) and O₂ molecules."]}}, {"method": "r²SCAN+D3", "program": "dft", "values": {"formation energy": -3.253}, "volume_above_measured_percent": -0.9, "vCPU_hours": 0.32, "longest_run": "r²SCAN+D3 relaxation (48 atoms, 16 k-points, 7 steps): 15 s on 16 vCPUs (AMD EPYC)", "notes_on_the_results": {"notes": ["Its formation energy is from fcc Sr (space group Fm-3m, ferromagnetic in r²SCAN+D3, unlike the real metal; the moments lower it by about 8 meV per atom), bcc Nb (space group Im-3m) and O₂ molecules."]}}, {"method": "r²SCAN+D4", "program": "dft", "values": {"formation energy": -3.261}, "volume_above_measured_percent": -0.5, "vCPU_hours": 0.33, "longest_run": "r²SCAN+D4 relaxation (48 atoms, 16 k-points, 7 steps): 14 s on 16 vCPUs (AMD EPYC)", "notes_on_the_results": {"notes": ["Its formation energy is from fcc Sr (space group Fm-3m, ferromagnetic in r²SCAN+D4, unlike the real metal; the moments lower it by about 8 meV per atom), bcc Nb (space group Im-3m) and O₂ molecules."]}}, {"method": "r²SCAN+rVV10", "program": "dft", "values": {"formation energy": -3.276, "cohesive energy": 6.59}, "volume_above_measured_percent": -1.0, "vCPU_hours": 0.43, "longest_run": "r²SCAN+rVV10 single point with band energies (48 atoms, 16 k-points, bands at 34 k-points): 25 s on 16 vCPUs (Intel Xeon)", "notes_on_the_results": {"notes": ["Its formation energy is from fcc Sr (space group Fm-3m, ferromagnetic in r²SCAN+rVV10, unlike the real metal; the moments lower it by about 8 meV per atom), bcc Nb (space group Im-3m) and O₂ molecules."]}}], "hybrid functionals": [{"method": "B3LYP", "program": "dft", "values": {"formation energy": -3.219}, "volume_above_measured_percent": 2.7, "vCPU_hours": 1.2, "longest_run": "r²SCAN single point (48 atoms, 98 k-points): 2.7 min on 4 vCPUs (AMD EPYC 7R43)"}, {"method": "HSE06", "program": "dft", "values": {"formation energy": -3.028}, "volume_above_measured_percent": -0.3, "vCPU_hours": 1.1, "longest_run": "r²SCAN single point (48 atoms, 98 k-points): 2.7 min on 4 vCPUs (AMD EPYC 7R43)", "notes_on_the_results": {"notes": ["Its formation energy is from fcc Sr (space group Fm-3m, ferromagnetic in the lowest state that our search found in HSE06, unlike the real metal; the moments lower it by about 5 meV per atom), bcc Nb (space group Im-3m) and O₂ molecules."]}}, {"method": "HSE06+D3", "program": "dft", "values": {"formation energy": -3.1}, "volume_above_measured_percent": -3.3, "vCPU_hours": 1.3, "longest_run": "HSE06+D3 relaxation (48 atoms, 9 k-points, 8 steps): 2.3 min on 16 vCPUs (Intel Xeon)", "notes_on_the_results": {"notes": ["Its formation energy is from fcc Sr (space group Fm-3m, ferromagnetic in the lowest state that our search found in HSE06+D3, unlike the real metal; the moments lower it by about 5 meV per atom), bcc Nb (space group Im-3m) and O₂ molecules."]}}, {"method": "HSEsol", "program": "dft", "values": {"formation energy": -3.119}, "volume_above_measured_percent": -3.0, "vCPU_hours": 3.6, "longest_run": "HSEsol relaxation (48 atoms, 9 k-points, 7 steps): 9.4 min on 16 vCPUs (AMD EPYC)", "notes_on_the_results": {"notes": ["Its formation energy is from fcc Sr (space group Fm-3m, ferromagnetic in the lowest state that our search found in HSEsol, unlike the real metal), bcc Nb (space group Im-3m) and O₂ molecules."]}}, {"method": "PBE0", "program": "dft", "values": {"formation energy": -3.055}, "volume_above_measured_percent": -0.4, "vCPU_hours": 1.5, "longest_run": "r²SCAN single point (48 atoms, 98 k-points): 2.7 min on 4 vCPUs (AMD EPYC 7R43)"}, {"method": "r²SCAN0", "program": "dft", "values": {"formation energy": -3.24}, "volume_above_measured_percent": -1.5, "vCPU_hours": 1.3, "longest_run": "r²SCAN single point (48 atoms, 98 k-points): 2.7 min on 4 vCPUs (AMD EPYC 7R43)", "notes_on_the_results": {"notes": ["Its formation energy is from fcc Sr (space group Fm-3m, ferromagnetic in the lowest state that our search found in r²SCAN0, unlike the real metal), bcc Nb (space group Im-3m) and O₂ molecules."]}}, {"method": "r²SCANh", "program": "dft", "values": {"formation energy": -3.224}, "volume_above_measured_percent": -0.5, "vCPU_hours": 0.65, "H100_GPU_hours": 0.002, "longest_run": "r²SCAN single point (48 atoms, 98 k-points): 2.7 min on 4 vCPUs (AMD EPYC 7R43)", "notes_on_the_results": {"notes": ["Its formation energy is from fcc Sr (space group Fm-3m, ferromagnetic in the lowest state that our search found in r²SCANh, unlike the real metal; the moments lower it by about 15 meV per atom), bcc Nb (space group Im-3m) and O₂ molecules."]}}]}}